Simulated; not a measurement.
{"formula": "Mg3Pd12Te", "space_group": "P4/mmm", "property": "Bader charges", "method": {"name": "r²SCAN, with Bader's analysis of the density", "program": "our DFT code", "known_error": "In our tests on over 100 crystals, our DFT code's and VASP's mean charges of an element differed by 0.01 e in the median, and by about 0.3 e at most, in perchlorates, where our DFT code's match a calculation with all the electrons."}, "notes": ["Sites are numbered by element in the order of the structure's list, and are given only where an element's atoms differ by 0.05 e or more.", "A Bader charge is not an oxidation state: in a salt it's usually smaller, and in an alloy it also counts how the atoms share the space.", "Our own script averages the atoms' charges, and gives any maximum of the density on a bond between two like atoms of a non-metal or metalloid to those atoms.", "Electrons between the atoms, as in an electride, count as an atom's unless the density has a maximum there.", "The values leave out spin–orbit coupling."], "structure": {"cell": {"a": 3.961, "c": 15.845}, "sites": [["Mg", "1a", 0, 0, 0], ["Mg", "2g", 0, 0, 0.244], ["Pd", "1c", 0.5, 0.5, 0], ["Pd", "1d", 0.5, 0.5, 0.5], ["Pd", "2h", 0.5, 0.5, 0.2461], ["Pd", "4i", 0, 0.5, 0.1224], ["Pd", "4i", 0, 0.5, 0.3697], ["Te", "1b", 0, 0, 0.5]], "relaxed_in": "r²SCAN", "starting_structure": "a calculated one from the Alexandria database"}, "values": {"mean_charges_e": {"Mg": 1.62, "Pd": -0.44, "Te": 0.39}, "charges_of_unlike_sites_e": {"Pd1": -0.51, "Pd2": -0.14, "Pd3": -0.53, "Pd4": -0.55, "Pd5": -0.33}, "mean_basin_volumes_Å3": {"Mg": 5.4, "Pd": 17.8, "Te": 18.5}}, "ground_state": {"method": "r²SCAN", "program": "our DFT code", "energy_above_hull_meV_per_atom": 43, "magnetic_order": "none"}, "run_times": {"this_property": ["Our DFT code, r²SCAN single point with Bader charges (16 atoms, 864 k-points): 16 s on 16 vCPUs (AMD EPYC)."]}}